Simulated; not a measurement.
{"material": "amorphous SiO₂/largely crystalline HfO₂ with an oxide layer of 75% Po and 25% La", "family": "dipole layers between amorphous silica and largely crystalline hafnia", "design": {"dopant": "La", "codopant": "Po", "share": 75}, "added_cations_1e14_per_cm2": {"La": 1.81, "Po": 5.44}, "method": "Learned potentials made this structure. NEP89 quenched the two films, and PET-MAD relaxed them, and then, with every mass set to 25 u, melted the middle of the stack at 5000 K, held it at 3200 K for 4.5 ps, cooled it to 1400 K in 9 ps and then to 100 K, and relaxed it. r²SCAN at 500 eV (PAW, Γ point, dipole correction) then relaxed it for up to 12 steps, towards 0.12 eV/Å. Atoms tagged 0 stayed where the potentials put them, and those tagged 2 moved as one body. The undoped stacks' and crystalline oxides' values were calculated beforehand in the DFT code, with the same PAW files. A threshold shift is the vacuum step of a blank, which is the same stack with a layer of HfO₂, less this stack's.", "check_against_measurements": "This method missed its check: for six elements, differences between mean shifts were 0.32 V off, where 0.25 was allowed and predicting no change gives 0.44. That supports a large change's direction, and not its size. The other quantities are unchecked. No measured shift was compared for Po.", "limits": "There is no silicon channel, gate metal or fixed charge, and the layer was put at the interface by hand. The potentials have no explicit long-range electrostatics. PET-MAD's energies favour large dipoles more than r²SCAN's do, so it probably exaggerates differences between layers. The slab's free faces can set its gap. The melt's height is fixed by an assumed volume for each oxide, which the added thickness mostly repeats.", "note": "This is one small glass. Its step scatters from glass to glass by 0.6 to 1.2 V, depending on the layer, so only the mean of many is a prediction. A state's shares are as the DFT code divides it among the atoms, and another division would give other shares.", "zero_of_the_shifts": "The blank only adds HfO₂ to HfO₂, which should shift nothing, yet its vacuum step lies 0.26 ± 0.05 V from that of the stack with no layer, for an unknown cause. So the zero of these shifts is unsure by about that much, and those from the blank were mostly more negative than the measured ones.", "threshold_shift_of_all_cells_V": {"mean": -0.697, "standard_error": 0.066, "cells": 127, "mean_from_the_stack_with_no_layer": -0.438}, "r2SCAN": {"vacuum_step_hafnia_less_silica_eV": -0.944, "slab_gap_eV": 2.889, "highest_filled_state_shares": {"Si": 0.0, "O": 0.95, "Hf": 0.05, "Po": 0.0, "La": 0.0}, "lowest_empty_state_shares": {"Si": 0.01, "O": 0.48, "Hf": 0.02, "Po": 0.45, "La": 0.03}, "threshold_shift_V": -0.974, "largest_force_left_eV_per_angstrom": 1.444, "dopants": {"La": {"effective_coordination_number": 6.46, "oxygen_bond_angstrom": 2.495, "share_of_its_oxygens_on_Si": 0.23, "share_of_its_oxygens_on_Hf": 0.62}, "Po": {"effective_coordination_number": 3.88, "oxygen_bond_angstrom": 2.109, "share_of_its_oxygens_on_Si": 0.45, "share_of_its_oxygens_on_Hf": 0.35}}, "Si_O_Si_bridges": 42, "oxygens_on_one_Si": 12, "O_O_bonds": 0}, "structure_from_the_learned_potentials": {"cell_angstrom": [10.5, 10.5, 29.0], "elements": "Si Si O O Si O Si O O O O O Si O O O Si O O O O Si O O Si O O O O O Si O O O O O O Si O O Si O O O Si O O O O O O Si O Si O O O Si O Si Si O Si Si Si Si Si O Si O Si O O O O Hf O Hf O O Hf O O Hf Hf Hf O Hf Hf O Hf O O O O O O O O Hf Hf O O O Hf Hf O Hf O O O O O Hf O O Hf Hf O O O Hf O O O O O Hf O O O Hf Hf O O O O Hf Hf Hf O O O O O O Po O Po Po O O O Po La O O O Po O O O O O Po La O", "tags": "11101100101010010100111100111001100011101110011100100000011110100000011022212222111112112111122221212221221222112112221111211121112221221121212111111111111111111111111", "positions_angstrom": [[0.64, 1.619, 14.5], [0.686, 2.996, 11.797], [7.797, 5.138, 11.207], [8.092, 8.083, 7.53], [0.074, 2.103, 8.7], [0.364, 1.794, 12.898], [3.524, 4.917, 7.555], [3.116, 3.634, 6.611], [3.492, 0.273, 10.662], [4.098, 6.416, 5.063], [5.138, 1.567, 9.061], [0.769, 2.7, 5.634], [4.125, 7.271, 12.242], [2.774, 8.664, 6.033], [2.64, 6.227, 7.196], [9.681, 8.197, 9.406], [5.498, 5.743, 5.696], [0.128, 2.562, 10.286], [1.29, 6.825, 5.108], [4.812, 10.078, 5.627], [5.348, 9.284, 9.571], [4.363, 4.758, 10.436], [2.026, 9.951, 12.727], [7.022, 9.936, 11.272], [6.309, 0.128, 5.822], [5.06, 5.32, 7.202], [5.594, 7.904, 11.97], [6.325, 7.981, 20.274], [3.374, 4.592, 9.151], [6.863, 2.955, 7.265], [2.055, 2.389, 6.59], [7.664, 1.517, 9.553], [0.956, 7.315, 12.528], [10.346, 6.828, 7.449], [1.585, 2.335, 8.149], [8.13, 5.674, 8.543], [3.211, 8.184, 11.272], [10.261, 9.704, 9.647], [7.978, 1.55, 12.28], [6.619, 6.899, 5.64], [2.481, 9.601, 11.206], [10.238, 0.474, 8.566], [7.189, 7.469, 10.054], [3.594, 10.123, 8.062], [2.75, 7.057, 5.802], [2.247, 3.372, 11.963], [5.702, 5.295, 9.706], [9.441, 10.394, 10.873], [6.418, 1.572, 5.062], [9.166, 7.465, 5.208], [1.271, 9.519, 10.158], [3.431, 10.082, 6.456], [10.021, 4.987, 5.697], [7.791, 7.989, 5.922], [2.642, 0.963, 6.092], [6.151, 4.342, 5.088], [6.517, 0.387, 7.407], [9.381, 3.484, 16.186], [3.927, 5.787, 11.609], [4.434, 0.107, 9.337], [8.011, 0.656, 10.931], [9.66, 3.036, 7.618], [7.179, 5.843, 9.915], [9.029, 7.041, 8.369], [10.364, 6.546, 5.838], [6.956, 3.012, 5.632], [6.589, 1.735, 8.292], [8.534, 3.008, 5.235], [9.867, 3.431, 6.043], [10.285, 4.304, 12.263], [6.277, 8.632, 10.713], [7.341, 9.453, 5.369], [5.878, 7.477, 23.932], [8.27, 9.226, 21.924], [3.071, 0.476, 23.879], [2.972, 3.382, 16.416], [5.549, 2.227, 22.12], [9.687, 0.473, 22.41], [5.878, 0.477, 23.932], [3.021, 9.228, 21.922], [4.604, 5.994, 15.366], [6.365, 5.864, 16.424], [0.376, 3.821, 20.187], [6.596, 4.388, 17.798], [1.962, 2.528, 20.171], [7.022, 9.226, 23.509], [9.371, 10.401, 20.017], [9.811, 8.648, 18.707], [4.436, 7.477, 22.405], [1.871, 5.804, 18.601], [2.774, 9.532, 19.737], [5.885, 5.596, 19.296], [10.162, 6.898, 17.537], [5.549, 5.726, 22.119], [3.02, 2.228, 21.922], [0.629, 0.473, 23.935], [3.02, 5.73, 21.923], [6.284, 6.052, 13.941], [8.319, 3.977, 23.884], [10.389, 5.148, 18.753], [1.774, 5.724, 23.51], [5.878, 3.978, 23.933], [0.299, 9.225, 22.122], [10.497, 3.74, 17.359], [7.023, 5.726, 23.51], [1.774, 2.224, 23.51], [2.753, 2.5, 18.312], [7.023, 2.225, 23.51], [0.628, 3.974, 23.938], [3.069, 3.976, 23.878], [9.588, 7.248, 20.211], [3.874, 7.657, 19.722], [8.27, 2.228, 21.925], [5.795, 8.676, 18.475], [4.01, 4.154, 14.658], [3.07, 7.477, 23.881], [9.686, 7.474, 22.41], [4.437, 3.977, 22.406], [1.538, 0.617, 20.015], [8.34, 5.005, 18.821], [3.711, 3.92, 20.306], [3.799, 5.603, 19.283], [0.298, 5.724, 22.123], [4.162, 0.539, 20.273], [8.247, 9.586, 14.333], [6.079, 2.697, 18.731], [0.298, 2.225, 22.125], [4.64, 1.415, 18.445], [6.475, 0.08, 18.682], [0.634, 7.838, 15.159], [0.63, 7.474, 23.935], [1.775, 9.223, 23.509], [9.686, 3.974, 22.411], [9.229, 4.811, 15.286], [8.319, 7.477, 23.884], [8.319, 0.475, 23.882], [3.9, 7.283, 13.857], [7.573, 6.574, 20.013], [4.438, 0.478, 22.407], [1.666, 7.036, 16.84], [5.548, 9.227, 22.119], [1.342, 8.704, 18.454], [8.27, 5.728, 21.925], [7.794, 7.848, 18.279], [9.019, 6.539, 13.511], [4.326, 4.703, 17.407], [8.309, 1.041, 18.703], [9.058, 10.136, 17.449], [7.656, 4.756, 13.241], [7.346, 0.936, 14.187], [9.814, 2.196, 15.277], [7.939, 3.097, 16.821], [1.912, 2.456, 15.003], [0.232, 9.104, 13.493], [7.934, 7.571, 15.679], [2.112, 5.31, 15.971], [4.313, 1.722, 16.454], [5.477, 0.231, 13.964], [0.419, 5.736, 13.701], [4.026, 9.87, 18.05], [3.62, 7.464, 16.534], [4.801, 3.411, 11.24], [0.842, 0.068, 14.932], [6.002, 8.733, 16.413], [4.152, 2.726, 13.051], [4.116, 9.724, 15.512], [6.152, 3.031, 13.566]]}, "structure_after_r2SCAN": {"cell_angstrom": [10.5, 10.5, 29.0], "elements": "Si Si O O Si O Si O O O O O Si O O O Si O O O O Si O O Si O O O O O Si O O O O O O Si O O Si O O O Si O O O O O O Si O Si O O O Si O Si Si O Si Si Si Si Si O Si O Si O O O O Hf O Hf O O Hf O O Hf Hf Hf O Hf Hf O Hf O O O O O O O O Hf Hf O O O Hf Hf O Hf O O O O O Hf O O Hf Hf O O O Hf O O O O O Hf O O O Hf Hf O O O O Hf Hf Hf O O O O O O Po O Po Po O O O Po La O O O Po O O O O O Po La O", "tags": "11101100101010010100111100111001100011101110011100100000011110100000011022212222111112112111122221212221221222112112221111211121112221221121212111111111111111111111111", "positions_angstrom": [[0.011, 1.973, 14.216], [0.608, 3.055, 11.566], [7.655, 4.875, 11.016], [8.092, 8.083, 7.53], [0.051, 2.077, 8.62], [-0.046, 1.931, 12.596], [3.524, 4.917, 7.555], [3.116, 3.634, 6.611], [3.548, 0.313, 10.649], [4.098, 6.416, 5.063], [5.136, 1.575, 9.054], [0.769, 2.7, 5.634], [3.883, 7.324, 12.08], [2.774, 8.664, 6.033], [2.64, 6.227, 7.196], [9.715, 8.22, 9.381], [5.498, 5.743, 5.696], [-0.01, 2.591, 10.14], [1.29, 6.825, 5.108], [4.812, 10.078, 5.627], [5.365, 9.255, 9.487], [4.287, 4.847, 10.423], [2.13, 10.108, 12.802], [6.908, 9.908, 11.278], [6.309, 0.128, 5.822], [5.06, 5.32, 7.202], [5.4, 7.867, 11.852], [5.373, 8.132, 19.356], [3.369, 4.502, 9.125], [6.863, 2.955, 7.265], [2.055, 2.389, 6.59], [7.621, 1.523, 9.564], [0.418, 7.555, 12.25], [10.346, 6.828, 7.449], [1.585, 2.335, 8.149], [8.13, 5.674, 8.543], [2.999, 8.274, 11.127], [10.19, 9.754, 9.634], [7.704, 1.524, 12.296], [6.619, 6.899, 5.64], [2.434, 9.772, 11.228], [10.157, 0.468, 8.506], [7.28, 7.465, 10.164], [3.594, 10.123, 8.062], [2.75, 7.057, 5.802], [2.198, 3.127, 11.726], [5.544, 5.614, 9.734], [9.304, 10.4, 10.856], [6.418, 1.572, 5.062], [9.166, 7.465, 5.208], [1.172, 9.805, 10.251], [3.431, 10.082, 6.456], [10.021, 4.987, 5.697], [7.791, 7.989, 5.922], [2.642, 0.963, 6.092], [6.151, 4.342, 5.088], [6.517, 0.387, 7.407], [8.62, 3.564, 15.932], [3.573, 5.847, 11.488], [4.456, 0.1, 9.313], [7.875, 0.652, 10.933], [9.66, 3.036, 7.618], [7.136, 5.846, 9.88], [9.029, 7.041, 8.369], [10.364, 6.546, 5.838], [6.956, 3.012, 5.632], [6.589, 1.735, 8.292], [8.534, 3.008, 5.235], [9.867, 3.431, 6.043], [10.405, 4.517, 11.881], [6.222, 8.589, 10.674], [7.341, 9.453, 5.369], [4.908, 7.534, 23.381], [7.3, 9.283, 21.373], [2.1, 0.533, 23.328], [2.352, 3.514, 16.013], [4.578, 2.284, 21.57], [8.717, 0.53, 21.859], [4.907, 0.534, 23.381], [2.05, 9.285, 21.371], [4.014, 6.041, 15.162], [5.729, 5.922, 16.212], [-0.431, 3.875, 19.623], [5.834, 4.353, 17.508], [1.125, 2.558, 19.57], [6.051, 9.283, 22.958], [8.47, 10.354, 19.455], [9.027, 8.826, 18.12], [3.466, 7.534, 21.854], [1.164, 5.832, 18.128], [1.989, 9.572, 19.278], [5.147, 5.536, 18.985], [9.591, 6.998, 16.874], [4.578, 5.783, 21.569], [2.05, 2.285, 21.372], [-0.342, 0.53, 23.384], [2.05, 5.787, 21.372], [5.838, 5.867, 13.651], [7.348, 4.035, 23.333], [9.643, 5.371, 18.379], [0.803, 5.781, 22.959], [4.907, 4.035, 23.382], [-0.672, 9.282, 21.571], [9.834, 3.97, 16.911], [6.052, 5.783, 22.959], [0.803, 2.281, 22.959], [2.006, 2.478, 17.743], [6.052, 2.282, 22.959], [-0.342, 4.032, 23.387], [2.098, 4.033, 23.327], [8.812, 7.31, 19.587], [2.859, 7.633, 19.638], [7.299, 2.285, 21.374], [4.939, 8.614, 17.484], [3.593, 4.167, 14.317], [2.099, 7.534, 23.33], [8.715, 7.531, 21.859], [3.466, 4.035, 21.855], [0.706, 0.64, 19.468], [7.592, 5.166, 18.326], [2.832, 3.958, 19.774], [3.045, 5.73, 18.951], [-0.673, 5.781, 21.572], [3.336, 0.608, 19.684], [8.253, 9.495, 13.966], [5.272, 2.618, 18.321], [-0.673, 2.282, 21.574], [3.846, 1.354, 17.85], [5.644, 0.103, 17.683], [0.733, 8.334, 14.888], [-0.341, 7.531, 23.384], [0.804, 9.28, 22.958], [8.715, 4.031, 21.86], [8.144, 4.878, 15.118], [7.348, 7.534, 23.334], [7.349, 0.532, 23.332], [3.514, 7.416, 13.664], [6.745, 6.781, 19.403], [3.467, 0.535, 21.856], [1.154, 7.226, 16.569], [4.578, 9.284, 21.568], [0.6, 8.757, 18.003], [7.299, 5.786, 21.374], [7.147, 7.957, 17.615], [8.596, 6.432, 13.168], [3.722, 4.65, 17.039], [7.386, 1.058, 18.213], [8.345, 10.377, 16.868], [7.211, 4.596, 13.104], [6.933, 0.796, 14.079], [9.039, 2.414, 14.811], [7.314, 2.933, 16.695], [1.014, 3.117, 14.619], [-0.088, 9.452, 13.368], [7.373, 7.367, 15.17], [1.887, 5.649, 15.471], [3.512, 1.758, 15.795], [5.053, 0.211, 13.454], [0.046, 5.942, 13.314], [3.212, 9.864, 17.441], [3.32, 7.374, 16.776], [4.902, 3.641, 11.372], [0.405, 0.513, 14.765], [5.336, 8.677, 15.498], [3.957, 2.678, 12.941], [3.337, 9.861, 14.742], [5.938, 2.82, 13.843]]}, "run_times": ["melt and quench of 2 cells with the learned potential PET-MAD, 64 runs (167 atoms): 2,121 to 5,614 s each on 4 vCPUs (AMD EPYC, Intel Xeon).", "r²SCAN relaxation, 128 runs (167 atoms): 525 to 2,650 s each on 16 vCPUs (AMD EPYC, Intel Xeon).", "HSE06 single point, 4 runs (167 atoms): 605 to 1,013 s each on 16 vCPUs (AMD EPYC)."]}